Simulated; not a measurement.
{"formula": "BiScO3", "space_group": "R3m", "property": "Raman spectrum", "method": {"name": "harmonic modes at Γ, from force constants, Born charges and Raman tensors by perturbation theory in r²SCAN, with Placzek's formula for a powder's areas at 532 nm and 300 K, off resonance", "program": "The DFT code, with our own scripts for the modes, their symmetries and their areas", "known_error": "In our tests on 40 insulators, half of 110 measured Raman lines were met within 1.4%, and nine in ten within 7%; the line of largest area was the one that is measured strongest in 8 of 10 crystals (whose spectra we took from memory), and no efficiency was set against a measured one."}, "notes": ["Strongest means of largest area. Widths aren't calculated, and a narrow line may stand taller.", "Only a few kinds of bond are examined in naming a mode's motion, so it may also stretch others.", "The vibrations are calculated without spin–orbit coupling, which can shift them with such heavy atoms.", "Stability away from Γ wasn't calculated.", "The remaining notes are on the crystal's structure and ground state.", "With spin–orbit coupling a gap in r²SCAN is usually too narrow, so it needn't be nearer the real one than the gap without."], "caution": "Some of these results are doubtful; see the notes after them.", "values": {"lines_allowed_by_symmetry": 7, "strongest_line_cm-1": 236, "strongest_line_percent_of_area": 31, "strongest_line_efficiency_1e-9_per_cm_per_sr": 500, "total_efficiency_1e-9_per_cm_per_sr": 1600, "lines": [{"frequency_cm-1": 156, "symmetry": "E", "area_percent_of_strongest": 83, "kinetic_energy_and_motion": "O 46%, Bi 27%, Sc 27%"}, {"frequency_cm-1": 236, "symmetry": "A1", "area_percent_of_strongest": 100, "kinetic_energy_and_motion": "Sc 64%, Bi 26%"}, {"frequency_cm-1": 284, "symmetry": "E", "area_percent_of_strongest": 8, "kinetic_energy_and_motion": "O 51%, Sc 49%"}, {"frequency_cm-1": 394, "symmetry": "A1", "area_percent_of_strongest": 63, "kinetic_energy_and_motion": "O 76%, Sc 19%; stretches Sc–O"}, {"frequency_cm-1": 424, "symmetry": "E", "area_percent_of_strongest": 16, "kinetic_energy_and_motion": "O 97%; stretches Bi–O"}, {"frequency_cm-1": 502, "symmetry": "E", "area_percent_of_strongest": 23, "kinetic_energy_and_motion": "O 91%; stretches Sc–O"}, {"frequency_cm-1": 617, "symmetry": "A1", "area_percent_of_strongest": 26, "kinetic_energy_and_motion": "O 97%; stretches Sc–O"}], "optical_modes_by_where_symmetry_allows_them": {"Raman and infrared": "3A1 + 4E", "neither Raman nor infrared": "A2"}, "mean_electronic_permittivity": 4.79}, "structure": {"cell": {"a": 5.847, "c": 7.436}, "sites": [["Bi", "3a", 0, 0, 0], ["Sc", "3a", 0, 0, 0.4091], ["O", "9b", 0.1545, 0.8455, 0.198]], "relaxed_in": "r²SCAN", "starting_structure": "a calculated one from the Open Quantum Materials Database"}, "ground_state": {"method": "r²SCAN", "program": "dft", "energy_above_hull_meV_per_atom": 47, "magnetic_order": "none"}, "notes_on_the_results": {"notes": ["The line at 156 cm⁻¹ is 83% as strong as the strongest, so a small error could make them change places.", "In the vibration at 236 cm⁻¹, with the largest move of an atom taken as 0.1 Å, the first-order changes of length include −0.01 to +0.03 Å for Sc–O (2.03 to 2.22 Å long, and changing most at 2.22) and +0.03 Å for Bi–O (2.15 Å long).", "Polar modes are given at their transverse frequencies, with only the Raman area that is scattered within about 15 cm⁻¹ of those. Their longitudinal and oblique waves scatter at other frequencies, up to 671 cm⁻¹, and are left out of the lines, the total and the shares.", "The remaining notes are on the crystal's structure and ground state.", "Another structure of this formula, one from the Materials Project in space group C2/c, lies 22 meV per atom below the crystal.", "Without spin–orbit coupling, a wide gap in r²SCAN of an oxide of Bi is typically within about 10% of the measured edge of absorption."]}, "run_times": {"this_property": ["r²SCAN DFPT Γ-point phonons, permittivity and Born charges with their ground state (5 atoms, 128 k-points, further k-points of its own for the field's response): 29 s on 4 vCPUs (Intel Xeon).", "r²SCAN DFPT Raman tensors and χ⁽²⁾ with their ground state (5 atoms, 4×4×4 k-mesh, 5×5×5 k-mesh for the density and further k-points of its own for the field's response): 11 s on 16 vCPUs (Intel Xeon).", "Together these used 4.9 vCPU-minutes."]}}